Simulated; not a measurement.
{"material": "amorphous SiO₂/largely crystalline HfO₂ with an oxide layer of 75% Nb and 25% Sn", "family": "dipole layers between amorphous silica and largely crystalline hafnia", "design": {"dopant": "Nb", "codopant": "Sn", "share": 25}, "added_cations_1e14_per_cm2": {"Nb": 5.44, "Sn": 1.81}, "method": "Learned potentials made this structure. NEP89 quenched the two films, and PET-MAD relaxed them, and then, with every mass set to 25 u, melted the middle of the stack at 5000 K, held it at 3200 K for 4.5 ps, cooled it to 1400 K in 9 ps and then to 100 K, and relaxed it. r²SCAN at 500 eV (PAW, Γ point, dipole correction) then relaxed it for up to 12 steps, towards 0.12 eV/Å. Atoms tagged 0 stayed where the potentials put them, and those tagged 2 moved as one body. The undoped stacks' and crystalline oxides' values were calculated beforehand in the DFT code, with the same PAW files. A threshold shift is the vacuum step of a blank, which is the same stack with a layer of HfO₂, less this stack's.", "check_against_measurements": "This method missed its check: for six elements, differences between mean shifts were 0.32 V off, where 0.25 was allowed and predicting no change gives 0.44. That supports a large change's direction, and not its size. The other quantities are unchecked. No measured shift was compared for Nb. No measured shift was compared for Sn.", "limits": "There is no silicon channel, gate metal or fixed charge, and the layer was put at the interface by hand. The potentials have no explicit long-range electrostatics. PET-MAD's energies favour large dipoles more than r²SCAN's do, so it probably exaggerates differences between layers. The slab's free faces can set its gap. The melt's height is fixed by an assumed volume for each oxide, which the added thickness mostly repeats.", "note": "This is one small glass. Its step scatters from glass to glass by 0.6 to 1.2 V, depending on the layer, so only the mean of many is a prediction. A state's shares are as the DFT code divides it among the atoms, and another division would give other shares.", "zero_of_the_shifts": "The blank only adds HfO₂ to HfO₂, which should shift nothing, yet its vacuum step lies 0.26 ± 0.05 V from that of the stack with no layer, for an unknown cause. So the zero of these shifts is unsure by about that much, and those from the blank were mostly more negative than the measured ones. This layer's mean shift is negative from the blank and positive from the stack with no layer, so the calculation doesn't show which way it moves a threshold.", "threshold_shift_of_all_cells_V": {"mean": -0.261, "standard_error": 0.077, "cells": 123, "mean_from_the_stack_with_no_layer": 0.012}, "r2SCAN": {"vacuum_step_hafnia_less_silica_eV": -0.51, "slab_gap_eV": 1.369, "highest_filled_state_shares": {"O": 0.96, "Si": 0.0, "Hf": 0.03, "Nb": 0.02, "Sn": 0.0}, "lowest_empty_state_shares": {"O": 0.52, "Si": 0.02, "Hf": 0.0, "Nb": 0.02, "Sn": 0.45}, "threshold_shift_V": -1.115, "largest_force_left_eV_per_angstrom": 0.385, "dopants": {"Nb": {"effective_coordination_number": 4.65, "oxygen_bond_angstrom": 1.917, "share_of_its_oxygens_on_Si": 0.19, "share_of_its_oxygens_on_Hf": 0.54}, "Sn": {"effective_coordination_number": 3.97, "oxygen_bond_angstrom": 1.985, "share_of_its_oxygens_on_Si": 0.14, "share_of_its_oxygens_on_Hf": 0.43}}, "Si_O_Si_bridges": 45, "oxygens_on_one_Si": 6, "O_O_bonds": 0}, "structure_from_the_learned_potentials": {"cell_angstrom": [10.5, 10.5, 30.0], "elements": "O Si O O O O O O O O O O O Si Si Si O O Si Si O O O O Si Si O Si Si O Si O Si O O O O Si O Si Si O O O Si O O O O O Si O O O O O O O Si O Si O Si O O Si Si Si Si O O O O Hf O O O Hf O O O Hf O O Hf O O Hf Hf O O Hf O O O O Hf O O O O Hf Hf O Hf O Hf Hf O Hf O O O Hf O O Hf O O Hf O O O Hf Hf O Hf O O O O Hf Hf O O Hf O O O O O Hf O O Nb O Nb Sn O O Nb O O O O O Sn O O O O O Nb O O O O Nb O O Nb", "tags": "100110001110111100110010000011100110110001111101011010011110000111001100121121222111221122211111122121222221211212221121221121112212211221112221111111111111111111111111111", "positions_angstrom": [[4.94, 9.373, 10.908], [8.002, 7.991, 6.213], [7.133, 3.147, 7.584], [8.024, 6.466, 9.592], [1.1, 6.297, 10.648], [8.863, 3.274, 5.676], [6.727, 7.056, 5.827], [1.797, 2.548, 8.663], [6.579, 3.05, 14.408], [3.207, 6.231, 15.0], [10.491, 9.814, 12.086], [3.029, 1.208, 6.749], [7.816, 9.348, 12.409], [4.013, 9.331, 12.247], [9.505, 3.418, 11.962], [2.478, 7.294, 14.008], [7.755, 9.486, 5.552], [6.931, 1.698, 5.327], [4.927, 4.886, 11.651], [1.232, 0.285, 11.678], [6.109, 5.636, 7.959], [7.339, 0.576, 7.688], [10.256, 3.072, 10.559], [2.779, 5.827, 8.565], [5.842, 5.8, 6.372], [6.678, 1.872, 8.455], [9.803, 2.257, 8.132], [6.895, 0.259, 6.129], [4.466, 8.704, 9.515], [1.394, 6.419, 13.218], [0.298, 6.254, 12.074], [10.271, 7.116, 8.344], [10.006, 3.238, 6.814], [1.459, 1.398, 12.824], [5.268, 3.282, 11.489], [5.298, 10.439, 6.131], [5.721, 7.806, 9.092], [6.692, 2.51, 11.469], [10.113, 4.796, 7.259], [2.876, 5.554, 6.965], [8.895, 7.682, 9.003], [7.048, 1.958, 9.985], [5.898, 5.621, 10.6], [2.665, 10.043, 11.712], [9.224, 8.875, 11.732], [7.883, 3.587, 11.764], [8.03, 8.326, 7.798], [5.291, 5.355, 13.139], [1.516, 6.285, 6.38], [10.292, 9.918, 17.274], [6.735, 10.324, 13.17], [4.183, 9.732, 8.297], [6.79, 1.226, 12.407], [0.881, 2.665, 6.164], [4.234, 6.1, 6.242], [9.094, 8.834, 10.107], [3.536, 7.954, 12.958], [3.435, 5.293, 11.124], [2.628, 6.284, 10.104], [3.01, 3.944, 6.772], [10.464, 6.344, 6.921], [6.355, 4.455, 5.557], [4.367, 0.51, 7.335], [10.061, 4.862, 12.369], [0.809, 0.779, 10.17], [6.431, 6.383, 9.33], [2.219, 2.569, 7.083], [7.271, 3.165, 5.971], [0.388, 2.147, 9.394], [3.193, 7.807, 9.982], [9.401, 7.14, 5.914], [5.075, 1.674, 8.237], [4.322, 3.95, 16.943], [9.154, 10.295, 24.245], [2.05, 1.003, 15.638], [0.333, 10.245, 20.324], [5.653, 8.832, 22.851], [9.169, 6.216, 20.523], [2.154, 1.054, 22.665], [2.154, 3.58, 22.853], [7.404, 1.089, 24.62], [9.506, 1.304, 17.503], [2.131, 4.45, 19.072], [7.085, 9.048, 17.278], [7.403, 7.713, 23.141], [3.902, 6.339, 24.612], [5.86, 7.611, 19.14], [4.09, 3.651, 19.127], [2.154, 10.297, 24.246], [3.905, 9.147, 24.672], [9.152, 1.049, 22.662], [5.488, 0.909, 20.562], [7.352, 2.185, 21.036], [9.167, 7.637, 15.091], [2.167, 7.546, 19.256], [7.427, 7.498, 21.028], [7.409, 3.527, 19.371], [3.904, 1.089, 24.616], [2.154, 8.83, 22.854], [3.671, 10.179, 20.624], [5.654, 6.306, 22.66], [2.182, 6.033, 20.567], [3.903, 2.464, 23.145], [9.153, 3.575, 22.856], [5.654, 5.048, 24.241], [7.4, 3.899, 24.671], [3.902, 7.715, 23.143], [0.309, 3.607, 19.426], [7.402, 9.147, 24.668], [3.952, 8.625, 19.188], [3.805, 2.248, 20.934], [0.405, 3.896, 24.671], [9.198, 4.804, 18.985], [5.654, 10.298, 24.245], [9.155, 8.826, 22.853], [0.401, 6.337, 24.621], [9.07, 0.785, 20.623], [4.007, 7.475, 20.979], [9.157, 6.299, 22.66], [2.105, 0.906, 20.195], [2.148, 6.303, 22.662], [3.904, 3.898, 24.671], [0.401, 5.018, 20.896], [0.47, 8.618, 18.94], [0.403, 7.71, 23.146], [5.626, 10.01, 19.142], [5.737, 6.12, 20.543], [5.489, 7.655, 15.509], [0.404, 9.146, 24.673], [7.403, 6.34, 24.612], [5.701, 2.326, 19.144], [2.153, 5.047, 24.244], [7.402, 2.462, 23.146], [0.338, 7.504, 20.944], [3.987, 4.982, 20.701], [0.404, 2.461, 23.145], [5.653, 3.581, 22.851], [8.436, 10.486, 18.844], [7.463, 4.977, 20.858], [0.546, 2.257, 20.994], [5.656, 1.055, 22.664], [9.154, 5.046, 24.245], [0.401, 1.087, 24.617], [7.363, 10.084, 20.981], [5.878, 9.388, 16.037], [0.471, 7.473, 17.262], [4.58, 5.966, 16.267], [7.113, 4.984, 14.068], [3.242, 1.788, 18.505], [5.824, 4.805, 18.947], [3.166, 0.603, 17.03], [9.002, 7.851, 19.141], [9.628, 7.365, 12.148], [10.053, 10.35, 14.715], [1.685, 8.439, 14.815], [7.047, 10.289, 14.764], [5.992, 2.914, 16.262], [6.336, 5.141, 16.005], [4.03, 6.716, 17.762], [4.095, 9.355, 17.003], [5.118, 9.931, 13.295], [9.112, 2.32, 19.303], [7.324, 8.904, 19.428], [9.646, 2.373, 13.169], [7.623, 2.611, 17.354], [0.761, 1.87, 18.331], [10.12, 2.356, 15.888], [10.484, 8.513, 15.797], [4.984, 1.058, 16.334], [2.25, 9.977, 18.514], [0.314, 1.423, 14.433]]}, "structure_after_r2SCAN": {"cell_angstrom": [10.5, 10.5, 30.0], "elements": "O Si O O O O O O O O O O O Si Si Si O O Si Si O O O O Si Si O Si Si O Si O Si O O O O Si O Si Si O O O Si O O O O O Si O O O O O O O Si O Si O Si O O Si Si Si Si O O O O Hf O O O Hf O O O Hf O O Hf O O Hf Hf O O Hf O O O O Hf O O O O Hf Hf O Hf O Hf Hf O Hf O O O Hf O O Hf O O Hf O O O Hf Hf O Hf O O O O Hf Hf O O Hf O O O O O Hf O O Nb O Nb Sn O O Nb O O O O O Sn O O O O O Nb O O O O Nb O O Nb", "tags": "100110001110111100110010000011100110110001111101011010011110000111001100121121222111221122211111122121222221211212221121221121112212211221112221111111111111111111111111111", "positions_angstrom": [[4.839, 9.502, 10.881], [8.002, 7.991, 6.213], [7.133, 3.147, 7.584], [8.03, 6.462, 9.601], [1.114, 6.4, 10.71], [8.863, 3.274, 5.676], [6.727, 7.056, 5.827], [1.797, 2.548, 8.663], [6.707, 2.87, 14.765], [3.414, 6.446, 15.037], [10.329, 10.087, 12.113], [3.029, 1.208, 6.749], [7.737, 9.359, 12.415], [3.947, 9.399, 12.242], [9.536, 3.55, 12.002], [2.554, 7.388, 14.029], [7.755, 9.486, 5.552], [6.931, 1.698, 5.327], [4.882, 4.827, 11.526], [1.172, 0.415, 11.708], [6.109, 5.636, 7.959], [7.339, 0.576, 7.688], [10.167, 3.131, 10.56], [2.779, 5.827, 8.565], [5.842, 5.8, 6.372], [6.678, 1.872, 8.455], [9.803, 2.257, 8.132], [6.895, 0.259, 6.129], [4.462, 8.73, 9.525], [1.454, 6.426, 13.314], [0.344, 6.398, 12.153], [10.271, 7.116, 8.344], [10.006, 3.238, 6.814], [1.522, 1.643, 12.693], [5.232, 3.223, 11.464], [5.298, 10.439, 6.131], [5.735, 7.814, 9.197], [6.686, 2.51, 11.445], [10.113, 4.796, 7.259], [2.876, 5.554, 6.965], [8.895, 7.682, 9.003], [7.125, 2.056, 9.971], [5.914, 5.51, 10.526], [2.526, 10.032, 11.81], [9.198, 8.994, 11.768], [7.802, 3.662, 11.974], [8.03, 8.326, 7.798], [5.305, 5.298, 13.019], [1.516, 6.285, 6.38], [10.683, 10.63, 17.356], [6.676, 10.36, 13.175], [4.183, 9.732, 8.297], [6.806, 1.265, 12.4], [0.881, 2.665, 6.164], [4.234, 6.1, 6.242], [9.09, 8.808, 10.143], [3.576, 7.952, 12.876], [3.407, 5.281, 11.076], [2.606, 6.323, 10.088], [3.01, 3.944, 6.772], [10.464, 6.344, 6.921], [6.355, 4.455, 5.557], [4.367, 0.51, 7.335], [9.941, 5.07, 12.299], [0.788, 0.838, 10.169], [6.444, 6.381, 9.321], [2.219, 2.569, 7.083], [7.271, 3.165, 5.971], [0.368, 2.196, 9.402], [3.193, 7.826, 9.963], [9.401, 7.14, 5.914], [5.075, 1.674, 8.237], [4.802, 4.427, 16.951], [9.484, 11.258, 24.314], [2.395, 1.563, 15.665], [0.636, 11.166, 20.422], [5.984, 9.794, 22.921], [9.498, 7.108, 20.606], [2.484, 2.017, 22.734], [2.484, 4.542, 22.923], [7.734, 2.051, 24.69], [9.935, 2.039, 17.638], [2.464, 5.24, 19.166], [7.422, 9.731, 17.395], [7.733, 8.676, 23.211], [4.232, 7.302, 24.682], [6.058, 8.453, 19.2], [4.408, 4.559, 19.129], [2.484, 11.259, 24.316], [4.235, 10.11, 24.742], [9.482, 2.012, 22.732], [5.843, 1.848, 20.607], [7.614, 3.106, 21.072], [9.37, 8.207, 15.42], [2.585, 8.374, 19.302], [7.704, 8.412, 21.077], [7.825, 4.426, 19.464], [4.234, 2.052, 24.686], [2.484, 9.792, 22.924], [4.027, 11.145, 20.792], [5.984, 7.268, 22.729], [2.523, 6.902, 20.656], [4.234, 3.427, 23.215], [9.484, 4.537, 22.926], [5.984, 6.011, 24.311], [7.731, 4.862, 24.741], [4.232, 8.678, 23.213], [0.64, 4.482, 19.503], [7.733, 10.11, 24.738], [4.26, 9.582, 19.479], [4.224, 3.222, 20.911], [0.735, 4.859, 24.741], [9.505, 5.662, 19.058], [5.985, 11.26, 24.314], [9.485, 9.789, 22.923], [0.731, 7.3, 24.691], [9.351, 1.61, 20.731], [4.321, 8.374, 21.115], [9.487, 7.261, 22.73], [2.408, 1.846, 20.327], [2.478, 7.266, 22.732], [4.234, 4.861, 24.741], [0.716, 5.933, 20.936], [0.823, 9.438, 19.067], [0.733, 8.672, 23.216], [5.938, 10.899, 19.214], [6.059, 6.982, 20.628], [5.668, 8.115, 15.799], [0.734, 10.108, 24.742], [7.733, 7.303, 24.682], [6.118, 3.129, 18.966], [2.483, 6.01, 24.314], [7.733, 3.424, 23.216], [0.692, 8.42, 20.992], [4.323, 5.892, 20.732], [0.734, 3.424, 23.215], [5.984, 4.544, 22.92], [8.746, 11.31, 18.916], [7.816, 5.878, 20.948], [0.972, 3.215, 21.075], [5.986, 2.018, 22.734], [9.484, 6.009, 24.315], [0.732, 2.049, 24.686], [7.647, 10.976, 21.059], [6.05, 9.88, 16.294], [0.767, 8.147, 17.504], [4.863, 6.378, 16.252], [6.86, 4.59, 13.951], [3.647, 2.563, 18.526], [6.215, 5.621, 19.038], [3.403, 1.256, 17.198], [9.308, 8.727, 19.257], [9.752, 7.572, 12.302], [10.466, 10.747, 14.747], [1.824, 8.592, 14.792], [7.024, 10.462, 14.744], [6.356, 3.167, 16.745], [6.701, 5.535, 15.626], [4.235, 6.775, 17.82], [4.255, 9.917, 17.239], [5.061, 10.032, 13.254], [9.501, 3.144, 19.448], [7.614, 9.742, 19.512], [9.769, 2.651, 13.276], [8.18, 3.356, 17.405], [1.161, 2.716, 18.411], [10.441, 2.833, 15.855], [10.773, 9.038, 15.95], [5.282, 1.45, 16.519], [2.537, 10.829, 18.734], [0.675, 1.832, 14.486]]}, "run_times": ["melt and quench of 2 cells with the learned potential PET-MAD, 64 runs (171 atoms): 3,361 to 6,929 s each on 4 vCPUs (AMD EPYC, Intel Xeon).", "r²SCAN relaxation, 128 runs (171 atoms): 155 to 892 s each on 16 vCPUs (AMD EPYC, Intel Xeon).", "HSE06 single point, 4 runs (171 atoms): 633 to 824 s each on 16 vCPUs (AMD EPYC, Intel Xeon)."]}